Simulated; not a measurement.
{"formula": "Gd(OH)2Cl", "space_group": "P2_1/m", "property": "effective masses", "method": {"name": "r²SCAN without spin–orbit coupling or phonons, as the bare bands' conductivity masses, averaged over each edge's carriers at 300 K", "program": "The DFT code and BoltzTraP2 26.3.1", "known_error": "We have no test on magnets or on bands as narrow as its electrons', whose masses depend strongly on the functional, and whose real carriers often hop as small polarons."}, "notes": ["A carrier's mass is the harmonic mean over directions.", "The distance to the next band is the least at one k-point, among the states within 0.1 eV of the edge.", "The masses are averaged over magnetic domains.", "Spin–orbit coupling on its heavy atoms can change the masses markedly.", "The moments are held in their order, which a real crystal may have lost at 300 K. Another order, even of nearly the same energy, can halve or double a heavy mass.", "Values are capped at 50 mₑ. A heavier mass is only rough, and the interpolation's noise can make it far too light.", "The remaining notes are on the crystal's structure and ground state.", "The gap in r²SCAN is typically 20 to 30% too narrow, by our tests.", "r²SCAN can choose the wrong magnetic order, or give one to a crystal that really has none."], "caution": "Some of these results are doubtful; see the notes after them.", "structure": {"cell": {"a": 6.163, "b": 3.747, "c": 6.72, "beta": 110.95}, "sites": [["Gd", "2e", 0.1983, 0.25, 0.3741], ["O", "2e", 0.0652, 0.25, 0.6629], ["O", "2e", 0.6016, 0.25, 0.4158], ["H", "2e", 0.181, 0.25, 0.805], ["H", "2e", 0.6164, 0.25, 0.2775], ["Cl", "2e", 0.7435, 0.25, 0.9369]], "relaxed_in": "r²SCAN", "starting_structure": "a measured one from the Crystallography Open Database"}, "values": {"electron_mass_mₑ": "over 50", "electron_masses_by_direction_mₑ": {"at 15° from the normal to the bc plane": "over 50", "along b": "over 50", "at 15° from c": "over 50"}, "electron_density_of_states_mass_mₑ": "over 50", "distance_to_the_next_conduction_band_of_its_spin_eV": 0.0, "hole_mass_mₑ": 2.2, "hole_masses_by_direction_mₑ": {"along a": 1.5, "along b": 2.1, "normal to the ab plane": 3.7}, "hole_density_of_states_mass_mₑ": 3.2, "effective_density_of_valence_states_at_300_K_per_cm3": 1.5e+20, "distance_to_the_next_valence_band_of_its_spin_eV": 0.0}, "ground_state": {"method": "r²SCAN", "program": "dft", "energy_above_hull_meV_per_atom": 0, "magnetic_order": "antiferromagnetic"}, "notes_on_the_results": {"notes": ["Electrons: 280 mₑ at 15° from the normal to the bc plane, 370 along b and 430 at 15° from c, with a harmonic mean of 350. Their density-of-states mass, with all bands and valleys, is 57 mₑ. At the edge's own wavevector, the next band of its spin lies 0.02 eV higher. Among the states within 0.1 eV of the edge, that vertical distance falls to zero.", "The conduction bottom is probably gadolinium's empty 4f level, as it chiefly was in 161 of the 162 similar crystals with such heavy electrons whose edges we analysed. The electrons' masses then depend strongly on where that level falls, and in one repeat a second code's was nearly three times as heavy.", "The magnetic cell is twice as large as the crystal's primitive cell. That folds the bands, so the next band can be the same one, brought from another wavevector."]}, "run_times": {"this_property": ["r²SCAN single point with band energies, 5 runs (24 atoms, 135 k-points, spin-polarised): from 17 s (bands at 95 k-points) to 65 s (bands at 320 k-points) on 16 vCPUs (AMD EPYC), summing to 4.0 min.", "BoltzTraP2, band interpolation and Boltzmann transport (24 atoms, 38 bands, 635 irreducible k-points): 22 s on 4 vCPUs (Intel Xeon).", "Together these used 65 vCPU-minutes."]}}